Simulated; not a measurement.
{"formula": "AgGeF5", "space_group": "C2/c", "property": "refractive index and optical absorption", "method": {"name": "r²SCAN by independent particles, moved to HSE06's gap, without excitons, local fields, phonons or spin–orbit coupling", "program": "dft", "known_error": "In our tests on 54 crystals with direct gaps over 1.2 eV, it missed the refractive index measured below the gap by 3% on average, while Abbe numbers were about a quarter too high, and absorption near the edge was often only half the measured."}, "notes": ["The onsets rest on HSE06's gap, which is too narrow in such halides, and leave out excitons, which lower a real edge and so take back part of that error. In our tests on five, that gap lay from 1.5 eV under the measured edge of absorption to 0.3 above it.", "The remaining notes are on the crystal's structure and ground state.", "r²SCAN puts Cu's and Ag's filled d levels too high, so such a compound's gap is typically 1 to 2 eV too narrow, and can close."], "caution": "Some of these results are doubtful; see the notes after them.", "structure": {"cell": {"a": 8.725, "b": 6.574, "c": 7.499, "beta": 112.76}, "sites": [["Ag", "4e", 0, 0.478, 0.25], ["Ge", "4a", 0, 0, 0], ["F", "4e", 0, 0.05, 0.25], ["F", "8f", 0.0641, 0.2564, 0.9979], ["F", "8f", 0.2082, 0.0794, 0.6059]], "relaxed_in": "r²SCAN", "starting_structure": "a calculated one from the Alexandria database"}, "values": {"refractive_index_at_long_wavelengths": 1.5, "electronic_permittivity": 2.24, "refractive_index_at_589_nm": 1.51, "refractive_index_at_589_nm_by_polarisation": {"at 7° from c": 1.5, "along b": 1.51, "nearly perpendicular to the bc plane": 1.52}, "birefringence_at_long_wavelengths": 0.02, "birefringence_at_589_nm": 0.023, "abbe_number": 60, "onset_of_direct_absorption_at_1_per_μm_eV": 4.7, "onset_above_band_gap_eV": 0.58, "onset_of_direct_absorption_at_10_per_μm_eV": 7.37, "direct_absorption_at_589_nm_per_μm": 0, "efficiency_of_an_ideal_solar_cell_0.5_μm_thick_by_direct_absorption_percent": 0.0}, "ground_state": {"method": "r²SCAN", "program": "dft", "energy_above_hull_meV_per_atom": 18, "magnetic_order": "none"}, "notes_on_the_results": {"notes": ["Every transition is moved up by 1.55 eV, which makes the least direct gap 4.14 eV, as in HSE06. That is also its band gap, to within 0.02 eV.", "The transition across r²SCAN's least direct gap, at Γ, is forbidden or nearly so: its Kane energy 2|p|²/m is under 0.01 eV. No transition at that point up to 3.0 eV higher has a mean Kane energy of 1 eV.", "Direct absorption that is under 1 per μm, but can still matter in a thick piece, begins at the least direct gap of 4.14 eV.", "Some polarisation reaches 1 per μm at 4.54 eV, and at 4.81 eV all of them do, a spread of 0.27 eV. The first polarisation lies nearly perpendicular to the bc plane and the last at 4° from c, 78° apart.", "Spin–orbit coupling, which is left out, narrows the band gap by 0.09 eV, and may move the onsets by as much.", "The remaining notes are on the crystal's structure and ground state.", "The crystal lies 18 meV per atom above another structure of this formula, one from Alexandria in space group C2/c too but with its atoms arranged differently."]}, "run_times": {"this_property": ["HSE06 single point with band energies (14 atoms, 48 k-points, bands at 4 k-points): 19 s on 16 vCPUs (AMD EPYC).", "r²SCAN single point with independent-particle optics (14 atoms, 96 k-points, 48-point k-mesh for the optics, 111 bands, k·p interpolation between the k-points): 50 s on 4 vCPUs (AMD EPYC).", "r²SCAN single point with independent-particle optics (14 atoms, 96 k-points, 1 k-point for the optics, 23 empty bands): 18 s on 4 vCPUs (AMD EPYC).", "Together these used 9.6 vCPU-minutes."]}}